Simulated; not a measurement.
{"conductor": "Hf (hcp)", "boundary": "(10-16)[1-210] symmetric tilt boundary", "disorientation_deg": 34, "series": ["The resistance of grain boundaries in Hf (hcp): symmetric tilt about [1-210]", "The resistance of the (10-16)[1-210] symmetric tilt boundary in hcp conductors"], "method": "Landauer transmission at zero bias between two semi-infinite perfect crystals, from plane-wave PAW DFT in our DFT code, in r²SCAN, PBEsol, LAK (the meta-GGA of Lebeda, Aschebrock and Kümmel) and PBEsol+SOC (with spin–orbit coupling), all on one structure. The junction's potential comes from a slab of 122 atoms, with about 15 Å or more of each crystal, k-points that span 38 Å or more, a Gaussian smearing of 0.1 eV and no search for lower electronic states. Each crystal's potential comes from a bulk run of its own. The plane waves fade out smoothly around 330 eV in r²SCAN, 300 eV in PBEsol, 570 eV in LAK and 300 eV in PBEsol+SOC. The conductance per area, G, is averaged over the electrons' energies at 300 K, with the atoms at rest, and is summed over 378 inequivalent k-points in r²SCAN, which the program refined. With G₁ and G₂ the perfect crystals' ballistic conductances, the specific resistance is 1/G − (1/G₁ + 1/G₂)/2, a formula that takes the arriving electrons' directions to be randomised. 1 fΩ m² is 10⁻¹⁵ Ω m². In r²SCAN, PBEsol, LAK and PBEsol+SOC we left out the program's second self-consistent run, at 300 K and on refined k-points.", "structure_found_by": "The clean boundary is flat, ordered and at 0 K. 884 trials on interatomic potentials, ranked by the learned potential PET-MAD, proposed its forms. r²SCAN relaxed the best in a periodic bicrystal, whose boundaries are about 14 Å apart, and this is the lowest that ended soundly, or the simplest that ties with it. It was then set between two perfect crystals at r²SCAN's lattice, which were held at the offset of that bicrystal's grains, and r²SCAN relaxed the 20 Å between them again, in a slab with about 7 Å or more of each.", "tests": "On 15 ordered grain boundaries in 11 conductors, 25 Å of each crystal in the slab changed the resistance by at most 0.5%. Relaxing a region about 10 Å thicker around each of those boundaries changed its resistance by at most 2%. As a second code, SIESTA with TBtrans repeated 200 of our smaller ordered boundaries in PBEsol, on the same structures and by the same formula. Of those, 95 had a guest, and 183 were drawn at random. It gave no result on 2 more. Our DFT code's whole resistance differed from SIESTA's by a median 1.3%, and by at most 20%.", "lab_check": "This method missed its lab check. As a share of what measured polycrystals show for each boundary crossed, which is itself uncertain by up to twofold, the median resistance of clean coincidence boundaries was about 90% in Al, 20% in Cu and 20% in Ni. Against less certain measurements it was about 50% in Au and 80% in Mo. Aluminium's coherent twin resisted 9 times as much as in its one measurement, in each of two programs. Earlier studies by this method missed too, as real boundaries in bulk metals resisted more than the calculated ones.", "doubts": ["Some of these results are doubtful; see the notes after them."], "results": {"r²SCAN": {"specific_resistance_fOhm_m2": 3.32, "conductance_per_fOhm_m2": 0.1976, "perfect_crystal's_ballistic_conductance_per_fOhm_m2": 0.574, "percent_of_channels_reflected": 65.6, "program's_estimate_of_the_k_sum's_error_in_the_conductance_percent": 0.7}, "PBEsol": {"specific_resistance_fOhm_m2": 3.14, "conductance_per_fOhm_m2": 0.2079, "perfect_crystal's_ballistic_conductance_per_fOhm_m2": 0.598, "percent_of_channels_reflected": 65.3, "program's_estimate_of_the_k_sum's_error_in_the_conductance_percent": 0.7}, "LAK": {"specific_resistance_fOhm_m2": 3.14, "conductance_per_fOhm_m2": 0.2013, "perfect_crystal's_ballistic_conductance_per_fOhm_m2": 0.548, "percent_of_channels_reflected": 63.3, "program's_estimate_of_the_k_sum's_error_in_the_conductance_percent": 0.8}, "PBEsol+SOC": {"specific_resistance_fOhm_m2": 3.28, "conductance_per_fOhm_m2": 0.1995, "perfect_crystal's_ballistic_conductance_per_fOhm_m2": 0.578, "percent_of_channels_reflected": 65.5, "program's_estimate_of_the_k_sum's_error_in_the_conductance_percent": 0.8}}, "range_across_methods_as_percent_of_their_mean": 5.6, "resistivity_that_one_such_boundary_across_a_line_every_10_nm_would_add_uOhm_cm": {"r²SCAN": 33.2, "PBEsol": 31.4, "LAK": 31.4, "PBEsol+SOC": 32.8}, "copper_calculated_likewise": {"boundary": "Σ5 (210)[001] symmetric tilt boundary", "specific_resistance_fOhm_m2": {"r²SCAN": 0.142, "PBEsol": 0.14, "LAK": 0.146}, "this_boundary's_over_that": {"r²SCAN": 23, "PBEsol": 22, "LAK": 22}}, "the_boundary": {"about": "In r²SCAN, for the clean boundary in the periodic bicrystal. A bond joins atoms within 3.84 Å. An atom is disturbed if its neighbours lie, as a root mean square, over a tenth of the shortest bond from their places in either grain.", "lattice_constants_A": [3.198, 3.198, 5.047], "energy_J_m2": 0.966, "excess_volume_A3_per_A2": 0.2, "repeat's_area_A2": 55.6, "the_boundary's_plane_is": "a glide plane", "disturbed_atoms_per_nm2": 25.2, "net_bonds_missing_per_nm2": 14.4, "shortest_distances_A": {"bicrystal": {"Hf–Hf": 2.9}, "bulk": {"Hf–Hf": 3.13}}}, "its_electrons": {"method": "r²SCAN", "percent_reflected_at_0.15_eV_below_the_Fermi_level_at_it_and_0.15_eV_above": [70, 66, 60]}, "structure": {"repeat_in_the_plane_A": [[3.1985, 0.0, 0.0], [0.0, 17.3691, 0.0]], "lower_crystal": {"fills_the_heights_below_A": 4.125, "vectors_A": [[-3.1985, 0.0, 0.0], [0.0, -17.3691, 0.0], [1.5992, 2.6505, 0.8048]], "atoms_A": [["Hf", 1.599, 8.243, 6.808], ["Hf", 3.198, 9.859, 4.661]]}, "atoms_between_A": [["Hf", 0.0, 0.282, 4.392], ["Hf", 0.0, 9.873, 4.668], ["Hf", 1.599, 2.937, 5.18], ["Hf", 1.599, 12.511, 5.5], ["Hf", 0.0, 5.592, 5.997], ["Hf", 0.0, 15.148, 6.285], ["Hf", 1.599, 8.255, 6.757], ["Hf", 1.599, 0.419, 7.073], ["Hf", 0.0, 10.907, 7.652], ["Hf", 0.0, 3.111, 7.834], ["Hf", 1.599, 13.543, 8.448], ["Hf", 1.599, 5.671, 8.693], ["Hf", 0.0, 16.183, 9.266], ["Hf", 0.0, 8.444, 9.412], ["Hf", 1.599, 1.475, 9.944], ["Hf", 1.599, 10.958, 10.425], ["Hf", 0.0, 4.174, 11.01], ["Hf", 0.0, 13.682, 11.172], ["Hf", 1.599, 6.81, 11.369], ["Hf", 1.599, 16.375, 11.989], ["Hf", 0.0, 1.596, 12.438], ["Hf", 0.0, 9.26, 12.61], ["Hf", 1.599, 11.976, 13.288], ["Hf", 0.0, 5.962, 13.72], ["Hf", 0.0, 14.646, 14.047], ["Hf", 1.599, 3.292, 14.478], ["Hf", 0.0, 0.575, 15.156], ["Hf", 0.0, 10.281, 15.329], ["Hf", 1.599, 7.69, 15.778], ["Hf", 1.599, 15.494, 16.398], ["Hf", 0.0, 4.998, 16.595], ["Hf", 0.0, 12.859, 16.757], ["Hf", 1.599, 2.273, 17.342], ["Hf", 1.599, 10.16, 17.823], ["Hf", 0.0, 17.128, 18.355], ["Hf", 0.0, 7.499, 18.501], ["Hf", 1.599, 14.356, 19.074], ["Hf", 1.599, 4.858, 19.319], ["Hf", 0.0, 11.795, 19.933], ["Hf", 0.0, 2.222, 20.115], ["Hf", 1.599, 9.104, 20.694], ["Hf", 1.599, 16.94, 21.01], ["Hf", 0.0, 6.464, 21.482], ["Hf", 0.0, 14.276, 21.77], ["Hf", 1.599, 3.826, 22.267], ["Hf", 1.599, 11.622, 22.587], ["Hf", 0.0, 1.188, 23.099], ["Hf", 0.0, 8.967, 23.375]], "upper_crystal": {"fills_the_heights_above_A": 23.642, "vectors_A": [[3.1985, 0.0, 0.0], [0.0, 17.3691, 0.0], [-1.5992, -2.6505, 0.8048]], "atoms_A": [["Hf", 1.599, 9.126, 20.691], ["Hf", 0.0, 7.51, 18.545]]}}, "notes_on_the_results": {"doubts": ["In the transmission's longer slab r²SCAN leaves a force of 0.10 eV/Å on a relaxed atom."]}, "run_times": ["r²SCAN relaxation between two leads, in our DFT code (82 atoms): 111 s on 32 vCPUs (AMD EPYC).", "r²SCAN transmission in our DFT code (122 atoms): 93 s on one H100.", "PBEsol transmission in our DFT code (122 atoms): 83 s on one H100.", "LAK transmission in our DFT code (122 atoms): 128 s on one H100.", "PBEsol+SOC transmission in our DFT code (122 atoms): 446 s on one H100."]}